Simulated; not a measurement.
{"formula": "BiPdCl6", "space_group": "C2/m", "property": "Bader charges", "method": {"name": "r²SCAN+rVV10, with Bader's analysis of the density", "program": "our DFT code", "known_error": "In our tests on over 100 crystals, our DFT code's and VASP's mean charges of an element differed by 0.01 e in the median, and by about 0.3 e at most, in perchlorates, where our DFT code's match a calculation with all the electrons."}, "notes": ["Sites are numbered by element in the order of the structure's list, and are given only where an element's atoms differ by 0.05 e or more.", "A Bader charge is not an oxidation state: in a salt it's usually smaller, and in an alloy it also counts how the atoms share the space.", "Our own script averages the atoms' charges, and gives any maximum of the density on a bond between two like atoms of a non-metal or metalloid to those atoms.", "The values leave out spin–orbit coupling.", "The remaining notes are on the crystal's structure and ground state.", "Without a U, the gap in r²SCAN+rVV10 of a compound with moments on an open d shell can be several times too narrow.", "r²SCAN+rVV10 can choose the wrong magnetic order, or give one to a crystal that really has none."], "caution": "The crystal's structure or ground state is in some doubt; see the notes after the results.", "values": {"mean_charges_e": {"Bi": 1.75, "Pd": 0.92, "Cl": -0.44}, "charges_of_unlike_sites_e": {"Cl1": -0.39, "Cl2": -0.47}, "mean_basin_volumes_Å3": {"Bi": 21.4, "Pd": 13.9, "Cl": 30.4}}, "structure": {"cell": {"a": 7.526, "b": 9.896, "c": 6.736, "beta": 111.34}, "sites": [["Bi", "2a", 0, 0, 0], ["Pd", "2c", 0, 0, 0.5], ["Cl", "4i", 0.2688, 0, 0.4098], ["Cl", "8j", 0.1412, 0.1727, 0.7794]], "relaxed_in": "r²SCAN+rVV10", "starting_structure": "a calculated one from the Alexandria database"}, "ground_state": {"method": "r²SCAN+rVV10", "program": "our DFT code", "energy_above_hull_meV_per_atom": 106, "magnetic_order": "antiferromagnetic", "kind_of_order_is_decided_in_this_method": false}, "notes_on_the_results": {"notes": ["The basins leave out 7% of the cell, where the density is under 0.001 electrons per bohr³.", "The remaining notes are on the crystal's structure and ground state.", "The magnetic order is undecided, since the orders that were compared may have ended in different structures or states.", "Against the structure on which the magnetic orders were first compared, the lowest one's relaxation strains the crystal by up to 3.5% and shifts atoms by up to 0.08 Å."]}, "run_times": {"this_property": ["Our DFT code, r²SCAN+rVV10 single point with Bader charges (16 atoms, 192 k-points, spin-polarised): 68 s on 16 vCPUs (Intel Xeon)."]}}